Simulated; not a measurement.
{"formula": "Zr3TcHg2", "space_group": "P4/mmm", "property": "relaxed structure and formation energy", "method": {"name": "r²SCAN", "program": "our DFT code", "known_error": "On alloys and other crystals with few anions or none in our tests, it missed measured formation enthalpies by 0.05 eV per atom and volumes by 1.5% on average. Its competing phases and elements may have used any of our builds. Put on one zero, their energies agreed within 0.13 meV per atom in nine of ten, but about one magnetic run in fifty ended in another state."}, "notes": ["A learned potential took the relaxation's first steps, and DFT finished it. No distortion of lower symmetry was looked for, except any that an order of spins or orbitals brings, so the crystal may be unstable against one.", "The values with spin–orbit coupling rest on a further run, with no atom moved and the spins started along c. All the others leave it out. In our tests on six compounds, our DFT code and VASP differed by 0.01 eV per atom on average in the coupling's effect on the formation energy.", "The hull is built from a list of measured and predicted phases of these elements, in the same method. Most of those were relaxed by a learned potential and then loosely by DFT, which in a few left the potential's cell as it was.", "In our tests the cohesive energies of 22 transition metals missed by 0.4 eV per atom on average, and a compound carries its elements' errors in proportion.", "The density takes Tc's mass number as 98.", "The states at the Fermi level are averaged over about 0.1 eV.", "A label such as Zr1 counts that element's sites, in the structure's order.", "Our list of phases has no other structure of this formula, so none was compared.", "Technetium has no stable isotope, so this crystal is radioactive."], "caution": "Some of these results are doubtful; see the notes after them.", "values": {"formation_energy_eV_per_atom": -0.334, "energy_above_hull_meV_per_atom": 0, "cohesive_energy_eV_per_atom": 4.38, "band_gap_eV": 0.0, "states_at_fermi_level_per_eV_per_atom": 0.68, "unenhanced_sommerfeld_coefficient_mJ_per_K2_per_mol_of_atoms": 1.61, "density_g_per_cm3": 10.54, "volume_Å3_per_atom": 20.3, "magnetic_order": "antiferromagnetic", "kind_of_order_is_decided_in_this_method": false, "net_moment_μB_per_formula_unit": 0.0, "formation_energy_with_spin_orbit_eV_per_atom": -0.382, "band_gap_with_spin_orbit_eV": 0.0, "states_at_fermi_level_with_spin_orbit_per_eV_per_atom": 0.7, "dimensions_of_bonding": 3, "is_polar": false, "nearest_neighbours_Å": {"Zr–Tc": 2.83, "Zr–Hg": 3.06}, "neighbours": {"Zr1": "8 Hg at 3.06 Å and 4 Zr at 3.35 Å [cuboctahedron]", "Zr2": "4 Tc at 2.83 Å, 4 Hg at 3.06 Å and 5 Zr (1 at 3.10 and 4 at 3.35 Å)", "Tc": "8 Zr at 2.83 Å [cube]", "Hg": "8 Zr at 3.06 Å and 4 Hg at 3.35 Å"}, "shortest_distances_of_other_pairs_Å": {"Tc–Tc": 3.35, "Tc–Hg": 3.49}, "lowest_mixture_of_other_formulas": [{"formula": "Zr2TcHg", "space_group": "P4/mmm", "share_of_atoms": 0.667, "formation_energy_eV_per_atom": -0.378, "structure_is_from": "Alexandria"}, {"formula": "ZrHg", "space_group": "P4/mmm", "share_of_atoms": 0.333, "formation_energy_eV_per_atom": -0.245, "structure_is_from": "the Materials Project"}], "energy_above_that_mixture_meV_per_atom": -1}, "structure": {"cell": {"a": 3.354, "c": 10.828}, "sites": [["Zr", "1a", 0, 0, 0], ["Zr", "2g", 0, 0, 0.3567], ["Tc", "1d", 0.5, 0.5, 0.5], ["Hg", "2h", 0.5, 0.5, 0.178]], "relaxed_in": "r²SCAN", "before_relaxation": {"source": "a guess, made by putting other elements into another crystal's structure, and relaxing or resizing it with learned potentials", "space_group": "P4/mmm", "cell": {"a": 3.31, "c": 11.135}, "sites": [["Zr", "1a", 0, 0, 0], ["Zr", "2g", 0, 0, 0.3583], ["Tc", "1d", 0.5, 0.5, 0.5], ["Hg", "2h", 0.5, 0.5, 0.1761]]}}, "notes_on_the_results": {"notes": ["The formation energy is relative to ω-Zr (lower in r²SCAN than its usual form), hcp Tc and solid Hg.", "The relaxed crystal is itself among the listed phases, one built by analogy with a form of Zr₃TcZn₂.", "The magnetic order is undecided, since the lowest states are too close to rank with confidence. DFT often gives a metal weak moments that the real one lacks, so this one's may not be real.", "The moments vanish in a run with spin–orbit coupling, so the magnetic order that is given may exist only without it."]}, "run_times": {"relaxation_and_ground_state": ["The learned potential PET-MAD, first guess at the structure, which DFT may not use (6 atoms): 11 s on 4 vCPUs (AMD EPYC).", "Our DFT code, r²SCAN single point, 13 runs: from 11 s (6 atoms, 256 k-points, light settings) to 63 s (6 atoms, 768 k-points, spin-polarised) on 4 vCPUs (Intel Xeon), summing to 7.2 min.", "Our DFT code, r²SCAN single point (12 atoms, 384 k-points, spin-polarised): 73 s on 16 vCPUs (Intel Xeon).", "Our DFT code, r²SCAN relaxation (6 atoms, 324 k-points, spin-polarised, 7 steps): 26 s on 16 vCPUs (Intel Xeon).", "Our DFT code, r²SCAN single point with band energies (12 atoms, 384 k-points, bands at 192 k-points, spin-polarised): 50 s on 16 vCPUs (Intel Xeon).", "Our DFT code, r²SCAN single point with density of states (12 atoms, 72 k-points, 576-point k-mesh for the density of states, spin-polarised): 34 s on 16 vCPUs (Intel Xeon).", "Our DFT code, r²SCAN+SOC single point with density of states, 2 runs (12 atoms, 72 k-points, 576-point k-mesh for the density of states): 55 to 81 s each on 16 vCPUs.", "Our DFT code, r²SCAN+SOC single point with density of states (12 atoms, 72 k-points, 576-point k-mesh for the density of states): 13 min on 16 vCPUs (Intel Xeon).", "Together these used 5.4 vCPU-hours."]}}